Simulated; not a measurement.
{"formula": "MgCr4S8", "space_group": "R-3m", "property": "band gap", "method": {"name": "HSE06, without phonons or spin–orbit coupling", "program": "dft", "known_error": "In our tests HSE06 and r²SCAN disagreed on which magnets are half-metals, as on Co₂MnSi and Co₂FeSi, and we have no test of one spin's gap against measurement."}, "notes": ["HSE06 exaggerates a metal's splitting of the spins, and can make a half-metal of one that really has no such gap, or no moments.", "The calculation keeps the crystal's symmetry, so it could miss a gap that needs orbitals or charges to order, or atoms to pair.", "The remaining notes are on the crystal's structure and ground state.", "Without a U, r²SCAN can turn an insulating sulfide or selenide with moments into a metal, as r²SCAN did GaV₄S₈ in our tests, though most such metals had no gap in HSE06 either.", "r²SCAN can give a metal moments that are too large, or that the real one lacks, and can choose the wrong order."], "caution": "The crystal's structure or ground state is in some doubt; see the notes after the results.", "values": {"band_gap_eV": 0.0, "gap_of_one_spin_eV": 2.34}, "structure": {"cell": {"a": 6.962, "c": 16.999}, "sites": [["Mg", "3a", 0, 0, 0], ["Cr", "3b", 0, 0, 0.5], ["Cr", "9e", 0.5, 0, 0], ["S", "6c", 0, 0, 0.2574], ["S", "18h", 0.1576, 0.8424, 0.5853]], "relaxed_in": "r²SCAN", "starting_structure": "a calculated one from the Materials Project"}, "ground_state": {"method": "r²SCAN", "program": "dft", "energy_above_hull_meV_per_atom": 96, "band_gap_eV": 0.0, "magnetic_order": "ferromagnetic"}, "notes_on_the_results": {"notes": ["It is a half-metal in HSE06: the minority spin has a gap of 2.34 eV, with the Fermi level about 0.1 eV above the gap's lower edge.", "In r²SCAN it isn't a half-metal.", "The remaining notes are on the crystal's structure and ground state.", "Another structure of this formula, one from the Materials Project in space group F-43m, lies 15 meV per atom below the crystal."]}, "run_times": {"this_property": ["HSE06 single point with band energies, 2 runs (13 atoms, 4×4×4 k-mesh, bands at 3 k-points, spin-polarised): 53 to 60 s each on 16 vCPUs (AMD EPYC).", "PBEsol+U single point, 6 runs (13 atoms, 16 k-points, spin-polarised): 7 to 11 s each on 4 vCPUs (AMD EPYC), summing to 55 s.", "PBEsol+U search for the lowest filling of the orbitals (13 atoms, 16 k-points, spin-polarised, light settings): 6 s on 4 vCPUs (AMD EPYC).", "Together these used 34 vCPU-minutes."]}}